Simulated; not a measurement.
{"material": "monolayer phosphorene on Cr(100)", "family": "contacts to monolayer semiconductors", "design": {"channel": "phosphorene", "contact": "Cr", "face": "(100)"}, "system": "monolayer phosphorene on Cr(100)", "channel": "phosphorene", "contact": "Cr", "contact_structure": "bcc", "contact_face": "(100)", "method": "One unstrained sheet on a slab of the contact, relaxed in r²SCAN+rVV10 by our DFT code, with 0.1 eV of Gaussian smearing, from a structure that the learned potential PET-MAD had chosen and relaxed. The free sheet's HSE06 band edges, with spin–orbit shifts from r²SCAN in VASP, are placed by the electrostatic potential at the sheet's innermost atoms. The values are the cells' weighted mean.", "check_against_measurements": {"summary": "Against published spectra of 18 monolayers on clean conductors (such as those of Bruix et al.), hole barriers were 0.20 eV off (root mean square, and 0.64 at worst), and the change from one channel to another 0.13 eV off, while three monolayer transistors' electron barriers (Xing et al. and Liu et al.) were 0.16 to 0.63 eV under the calculated ones. The change from one contact to another is much less sure: in those spectra it was 0.23 eV off, no better than predicting no change (0.20), and in devices, mostly of thicker flakes that were calculated as one sheet, it was 0.34 eV off against 0.42, a gain that rests on one laboratory's series, with only 5 of 14 large calculated changes measured at half their size or more. One more measured contact gave no result, as its relaxation didn't settle. A later comparison, with one spectrum each of MoSSe, WSSe, PtTe₂, phosphorene, arsenene and PbI₂ (such as that of Sakano et al.), was worse: their hole barriers were 0.38 eV off (0.73 for phosphorene), and a change of channel 0.41 eV, against 0.73 for predicting none. Beyond those, only the dichalcogenides of Mo and W, PtSe₂, InSe and GaSe were compared. The other properties, the metallic compounds and most of the other contacts weren't.", "properties": {"electron barrier": {"bar": "missed, with an error of 0.23 eV in a change of contact in spectra, against 0.20 for predicting no change, though it met the bar in devices and, over all the spectra, for a change of channel", "least_change_taken_as_resolved": "0.45 eV"}, "hole barrier": {"bar": "missed, with an error of 0.23 eV in a change of contact in spectra, against 0.20 for predicting no change, though it met the bar in devices and, over all the spectra, for a change of channel", "least_change_taken_as_resolved": "0.45 eV"}}, "failed": {"a barrier's change between two contacts, against spectra": "an error in a change of 0.23 eV, against a bar of 0.40 and 0.20 for predicting no change, though it beat that against devices"}}, "limits": "This is an ideal, clean and static contact to an undoped sheet, unlike a metal that is evaporated straight onto one. The free sheet's edges are moved rigidly, which leaves out the contact's screening of the gap and the mixing of their states. Barriers read from transistors can be far lower. Only pure Fe, Co and Ni have spin, and no charge density wave is looked for, though a contact's free top layer can relax into one. The sheet can shift one thin slab's work function by up to about 0.3 eV.", "caution": "Some of these results are doubtful; see the notes after them.", "definitions": "The electron barrier is the sheet's conduction edge less the Fermi level, and the hole barrier the Fermi level less its valence edge. The spacing is between the two facing planes of atoms. The work of separation parts the two without letting either relax.", "free_sheet": {"structure": "black phosphorus", "lattice_A": [3.287, 4.587], "ionisation_energy_eV": 5.432, "electron_affinity_eV": 3.915}, "values": {"electron_barrier_eV": 0.958, "hole_barrier_eV": 0.559, "work_function_of_slab_underside_eV": 4.145, "vacuum_level_change_on_adding_sheet_eV": 0.581, "rigid_work_of_separation_J_per_m2": 6.768, "spacing_between_outer_planes_A": 1.575}, "cells": [{"contact_thickness": "6 planes", "contact_strains": [0.0276, -0.0182], "area_A2": 120.59, "weight": 0.5, "values": {"electron_barrier_eV": 0.966, "hole_barrier_eV": 0.551, "work_function_of_slab_underside_eV": 4.126, "vacuum_level_change_on_adding_sheet_eV": 0.607, "rigid_work_of_separation_J_per_m2": 6.77, "spacing_between_outer_planes_A": 1.579}, "largest_force_eV_per_A": 0.019, "structure_from_learned_potential": {"cell_A": [[0.0, 9.173, 0.0], [-13.147, -4.587, 0.0], [0.0, 0.0, 25.029]], "symbols": ["P", "P", "P", "P", "P", "P", "P", "P", "P", "P", "P", "P", "P", "P", "P", "P", "P", "P", "P", "P", "P", "P", "P", "P", "P", "P", "P", "P", "P", "P", "P", "P", "Cr", "Cr", "Cr", "Cr", "Cr", "Cr", "Cr", "Cr", "Cr", "Cr", "Cr", "Cr", "Cr", "Cr", "Cr", "Cr", "Cr", "Cr", "Cr", "Cr", "Cr", "Cr", "Cr", "Cr", "Cr", "Cr", "Cr", "Cr", "Cr", "Cr", "Cr", "Cr", "Cr", "Cr", "Cr", "Cr", "Cr", "Cr", "Cr", "Cr", "Cr", "Cr", "Cr", "Cr", "Cr", "Cr", "Cr", "Cr", "Cr", "Cr", "Cr", "Cr", "Cr", "Cr", "Cr", "Cr", "Cr", "Cr", "Cr", "Cr", "Cr", "Cr", "Cr", "Cr", "Cr", "Cr", "Cr", "Cr", "Cr", "Cr", "Cr", "Cr", "Cr", "Cr", "Cr", "Cr", "Cr", "Cr", "Cr", "Cr", "Cr", "Cr", "Cr", "Cr", "Cr", "Cr", "Cr", "Cr", "Cr", "Cr"], "positions_A": [[-12.003, 6.336, 17.352], [-10.493, 7.882, 17.783], [-10.249, 8.825, 15.804], [-12.106, 9.892, 15.791], [-12.148, 10.882, 17.825], [-10.59, 12.378, 17.318], [-11.166, 12.695, 15.109], [-12.09, 15.622, 15.089], [-8.801, 6.512, 17.801], [-7.146, 7.914, 17.45], [-7.124, 8.166, 15.092], [-8.117, 11.036, 15.031], [-8.78, 11.001, 17.218], [-7.129, 12.265, 18.029], [-7.339, 13.394, 16.092], [-8.975, 14.776, 15.797], [-5.747, 6.381, 17.955], [-3.983, 7.619, 17.844], [-4.064, 8.199, 15.73], [-5.003, 10.154, 15.699], [-5.508, 10.695, 17.821], [-3.728, 12.005, 17.945], [-3.86, 12.51, 15.818], [-5.99, 14.695, 15.039], [-2.395, 6.092, 17.882], [-0.781, 7.497, 17.322], [-0.909, 7.338, 15.064], [-1.833, 10.252, 15.152], [-2.076, 10.526, 17.576], [-0.608, 12.102, 17.901], [-0.717, 13.107, 15.848], [-2.57, 14.258, 15.877], [-1.738, 5.585, 13.837], [-0.799, 2.746, 13.926], [0.063, 0.025, 14.1], [-4.279, 4.601, 13.968], [-3.618, 1.943, 14.04], [-2.621, -0.788, 13.982], [-7.019, 3.587, 13.904], [-6.303, 0.866, 13.923], [-5.248, -1.8, 13.942], [-9.668, 2.704, 13.659], [-8.868, -0.043, 13.963], [-7.881, -2.801, 13.904], [-12.278, 1.882, 13.885], [-11.355, -0.957, 13.859], [-10.406, -3.771, 13.984], [0.003, 4.595, 12.528], [-12.263, -2.748, 12.526], [-11.414, 3.701, 12.484], [-2.614, 3.667, 12.535], [-1.775, 0.943, 12.554], [-0.881, 7.363, 12.508], [-5.274, 2.771, 12.554], [-4.41, 0.012, 12.557], [-3.48, 6.429, 12.546], [-7.879, 1.793, 12.463], [-7.031, -0.947, 12.522], [-6.107, 5.491, 12.537], [-10.536, 0.914, 12.497], [-9.65, -1.854, 12.536], [-8.728, 4.547, 12.52], [-11.394, -0.917, 11.07], [-10.517, -3.669, 11.07], [-9.641, 2.752, 11.07], [-0.876, 2.752, 11.07], [0.0, 0.0, 11.07], [-12.27, 1.835, 11.07], [-3.506, 1.835, 11.07], [-2.629, -0.917, 11.07], [-1.753, 5.504, 11.07], [-6.135, 0.917, 11.07], [-5.259, -1.835, 11.07], [-4.382, 4.586, 11.07], [-8.764, 0.0, 11.07], [-7.888, -2.752, 11.07], [-7.012, 3.669, 11.07], [-9.641, -1.835, 9.71], [-8.764, 4.586, 9.71], [-7.888, 1.835, 9.71], [-12.27, -2.752, 9.71], [-11.394, 3.669, 9.71], [-10.517, 0.917, 9.71], [-1.753, 0.917, 9.71], [-0.876, 7.338, 9.71], [0.0, 4.586, 9.71], [-4.382, 0.0, 9.71], [-3.506, 6.421, 9.71], [-2.629, 3.669, 9.71], [-7.012, -0.917, 9.71], [-6.135, 5.504, 9.71], [-5.259, 2.752, 9.71], [-7.888, -2.752, 8.16], [-7.012, 3.669, 8.16], [-6.135, 0.917, 8.16], [-10.517, -3.669, 8.16], [-9.641, 2.752, 8.16], [-8.764, 0.0, 8.16], [0.0, 0.0, 8.16], [-12.27, 1.835, 8.16], [-11.394, -0.917, 8.16], [-2.629, -0.917, 8.16], [-1.753, 5.504, 8.16], [-0.876, 2.752, 8.16], [-5.259, -1.835, 8.16], [-4.382, 4.586, 8.16], [-3.506, 1.835, 8.16], [-6.135, 5.504, 7.0], [-5.259, 2.752, 7.0], [-4.382, 0.0, 7.0], [-8.764, 4.586, 7.0], [-7.888, 1.835, 7.0], [-7.012, -0.917, 7.0], [-11.394, 3.669, 7.0], [-10.517, 0.917, 7.0], [-9.641, -1.835, 7.0], [-0.876, 7.338, 7.0], [0.0, 4.586, 7.0], [-12.27, -2.752, 7.0], [-3.506, 6.421, 7.0], [-2.629, 3.669, 7.0], [-1.753, 0.917, 7.0]]}, "structure_after_dft": {"cell_A": [[0.0, 9.173, 0.0], [-13.147, -4.587, 0.0], [0.0, 0.0, 25.029]], "symbols": ["P", "P", "P", "P", "P", "P", "P", "P", "P", "P", "P", "P", "P", "P", "P", "P", "P", "P", "P", "P", "P", "P", "P", "P", "P", "P", "P", "P", "P", "P", "P", "P", "Cr", "Cr", "Cr", "Cr", "Cr", "Cr", "Cr", "Cr", "Cr", "Cr", "Cr", "Cr", "Cr", "Cr", "Cr", "Cr", "Cr", "Cr", "Cr", "Cr", "Cr", "Cr", "Cr", "Cr", "Cr", "Cr", "Cr", "Cr", "Cr", "Cr", "Cr", "Cr", "Cr", "Cr", "Cr", "Cr", "Cr", "Cr", "Cr", "Cr", "Cr", "Cr", "Cr", "Cr", "Cr", "Cr", "Cr", "Cr", "Cr", "Cr", "Cr", "Cr", "Cr", "Cr", "Cr", "Cr", "Cr", "Cr", "Cr", "Cr", "Cr", "Cr", "Cr", "Cr", "Cr", "Cr", "Cr", "Cr", "Cr", "Cr", "Cr", "Cr", "Cr", "Cr", "Cr", "Cr", "Cr", "Cr", "Cr", "Cr", "Cr", "Cr", "Cr", "Cr", "Cr", "Cr", "Cr", "Cr", "Cr", "Cr"], "positions_A": [[-12.033, 6.342, 17.336], [-10.507, 7.901, 17.729], [-10.246, 8.856, 15.741], [-12.099, 9.914, 15.761], [-12.154, 10.878, 17.79], [-10.586, 12.391, 17.329], [-11.151, 12.694, 15.092], [-12.071, 15.65, 15.065], [-8.812, 6.53, 17.752], [-7.158, 7.957, 17.442], [-7.132, 8.185, 15.064], [-8.091, 11.058, 14.999], [-8.772, 11.022, 17.224], [-7.123, 12.293, 18.009], [-7.298, 13.446, 16.079], [-8.964, 14.785, 15.74], [-5.746, 6.479, 18.085], [-3.96, 7.661, 17.836], [-4.06, 8.203, 15.7], [-5.006, 10.152, 15.696], [-5.518, 10.714, 17.801], [-3.766, 12.056, 17.902], [-3.851, 12.519, 15.755], [-5.978, 14.7, 14.976], [-2.39, 6.11, 17.863], [-0.775, 7.534, 17.3], [-0.938, 7.315, 15.037], [-1.826, 10.22, 15.135], [-2.11, 10.57, 17.583], [-0.639, 12.154, 17.85], [-0.715, 13.122, 15.786], [-2.571, 14.274, 15.864], [-1.754, 5.58, 13.812], [-0.829, 2.722, 13.902], [0.052, 0.018, 14.061], [-4.314, 4.574, 13.893], [-3.59, 1.902, 14.009], [-2.635, -0.809, 13.938], [-7.042, 3.629, 13.89], [-6.253, 0.851, 13.896], [-5.249, -1.788, 13.919], [-9.66, 2.694, 13.648], [-8.835, -0.008, 13.894], [-7.887, -2.779, 13.863], [-12.28, 1.892, 13.861], [-11.355, -0.967, 13.815], [-10.438, -3.773, 13.94], [0.006, 4.587, 12.521], [-12.26, -2.771, 12.521], [-11.405, 3.7, 12.49], [-2.615, 3.669, 12.521], [-1.764, 0.936, 12.557], [-0.874, 7.377, 12.505], [-5.281, 2.779, 12.543], [-4.41, 0.016, 12.537], [-3.476, 6.436, 12.516], [-7.886, 1.794, 12.465], [-7.032, -0.938, 12.514], [-6.112, 5.501, 12.522], [-10.533, 0.917, 12.482], [-9.656, -1.854, 12.501], [-8.721, 4.545, 12.504], [-11.394, -0.917, 11.062], [-10.517, -3.669, 11.062], [-9.641, 2.752, 11.062], [-0.876, 2.752, 11.062], [0.0, 0.0, 11.062], [-12.27, 1.835, 11.062], [-3.506, 1.835, 11.062], [-2.629, -0.917, 11.062], [-1.753, 5.504, 11.062], [-6.135, 0.917, 11.062], [-5.259, -1.835, 11.062], [-4.382, 4.586, 11.062], [-8.764, 0.0, 11.062], [-7.888, -2.752, 11.062], [-7.012, 3.669, 11.062], [-9.641, -1.835, 9.732], [-8.764, 4.586, 9.732], [-7.888, 1.835, 9.732], [-12.27, -2.752, 9.732], [-11.394, 3.669, 9.732], [-10.517, 0.917, 9.732], [-1.753, 0.917, 9.732], [-0.876, 7.338, 9.732], [0.0, 4.586, 9.732], [-4.382, 0.0, 9.732], [-3.506, 6.421, 9.732], [-2.629, 3.669, 9.732], [-7.012, -0.917, 9.732], [-6.135, 5.504, 9.732], [-5.259, 2.752, 9.732], [-7.888, -2.752, 8.23], [-7.012, 3.669, 8.23], [-6.135, 0.917, 8.23], [-10.517, -3.669, 8.23], [-9.641, 2.752, 8.23], [-8.764, 0.0, 8.23], [0.0, 0.0, 8.23], [-12.27, 1.835, 8.23], [-11.394, -0.917, 8.23], [-2.629, -0.917, 8.23], [-1.753, 5.504, 8.23], [-0.876, 2.752, 8.23], [-5.259, -1.835, 8.23], [-4.382, 4.586, 8.23], [-3.506, 1.835, 8.23], [-6.135, 5.504, 7.009], [-5.259, 2.752, 7.009], [-4.382, 0.0, 7.009], [-8.764, 4.586, 7.009], [-7.888, 1.835, 7.009], [-7.012, -0.917, 7.009], [-11.394, 3.669, 7.009], [-10.517, 0.917, 7.009], [-9.641, -1.835, 7.009], [-0.876, 7.338, 7.009], [0.0, 4.586, 7.009], [-12.27, -2.752, 7.009], [-3.506, 6.421, 7.009], [-2.629, 3.669, 7.009], [-1.753, 0.917, 7.009]]}}, {"contact_thickness": "7 planes", "contact_strains": [0.0276, -0.0182], "area_A2": 120.59, "weight": 0.5, "values": {"electron_barrier_eV": 0.951, "hole_barrier_eV": 0.567, "work_function_of_slab_underside_eV": 4.165, "vacuum_level_change_on_adding_sheet_eV": 0.555, "rigid_work_of_separation_J_per_m2": 6.766, "spacing_between_outer_planes_A": 1.571}, "largest_force_eV_per_A": 0.04, "structure_from_learned_potential": {"cell_A": [[0.0, 9.173, 0.0], [-13.147, -4.587, 0.0], [0.0, 0.0, 26.463]], "symbols": ["P", "P", "P", "P", "P", "P", "P", "P", "P", "P", "P", "P", "P", "P", "P", "P", "P", "P", "P", "P", "P", "P", "P", "P", "P", "P", "P", "P", "P", "P", "P", "P", "Cr", "Cr", "Cr", "Cr", "Cr", "Cr", "Cr", "Cr", "Cr", "Cr", "Cr", "Cr", "Cr", "Cr", "Cr", "Cr", "Cr", "Cr", "Cr", "Cr", "Cr", "Cr", "Cr", "Cr", "Cr", "Cr", "Cr", "Cr", "Cr", "Cr", "Cr", "Cr", "Cr", "Cr", "Cr", "Cr", "Cr", "Cr", "Cr", "Cr", "Cr", "Cr", "Cr", "Cr", "Cr", "Cr", "Cr", "Cr", "Cr", "Cr", "Cr", "Cr", "Cr", "Cr", "Cr", "Cr", "Cr", "Cr", "Cr", "Cr", "Cr", "Cr", "Cr", "Cr", "Cr", "Cr", "Cr", "Cr", "Cr", "Cr", "Cr", "Cr", "Cr", "Cr", "Cr", "Cr", "Cr", "Cr", "Cr", "Cr", "Cr", "Cr", "Cr", "Cr", "Cr", "Cr", "Cr", "Cr", "Cr", "Cr", "Cr", "Cr", "Cr", "Cr", "Cr", "Cr", "Cr", "Cr", "Cr", "Cr", "Cr", "Cr", "Cr", "Cr", "Cr"], "positions_A": [[-9.962, 7.769, 18.992], [-8.499, 9.347, 19.32], [-8.613, 10.362, 17.263], [-10.472, 11.51, 17.304], [-10.287, 12.516, 19.308], [-8.672, 13.918, 18.744], [-8.799, 13.76, 16.484], [-9.726, 16.676, 16.565], [-6.748, 8.172, 18.768], [-5.24, 9.715, 19.211], [-4.99, 10.663, 17.237], [-6.85, 11.725, 17.214], [-6.891, 12.72, 19.249], [-5.333, 14.215, 18.741], [-5.912, 14.534, 16.532], [-6.832, 17.459, 16.506], [-3.543, 8.351, 19.231], [-1.893, 9.758, 18.874], [-1.864, 9.999, 16.511], [-2.858, 12.872, 16.456], [-3.522, 12.838, 18.642], [-1.87, 14.096, 19.464], [-2.064, 15.238, 17.532], [-3.708, 16.61, 17.228], [-0.498, 8.243, 19.43], [1.276, 9.461, 19.277], [1.191, 10.033, 17.161], [0.249, 11.988, 17.126], [-0.251, 12.527, 19.25], [1.534, 13.833, 19.374], [1.392, 14.336, 17.25], [-0.739, 16.522, 16.432], [-1.755, 5.419, 15.342], [-1.049, 2.701, 15.352], [0.013, 0.034, 15.375], [-4.408, 4.542, 15.09], [-3.615, 1.794, 15.4], [-2.63, -0.965, 15.331], [-7.017, 3.718, 15.315], [-6.093, 0.889, 15.292], [-5.138, -1.936, 15.42], [-9.62, 2.826, 15.272], [-8.687, -0.005, 15.353], [-7.825, -2.726, 15.527], [-12.143, 1.852, 15.412], [-11.522, -0.804, 15.473], [-10.516, -3.541, 15.414], [-0.016, 4.604, 13.956], [-12.298, -2.74, 13.957], [-11.367, 3.68, 13.952], [-2.62, 3.628, 13.869], [-1.771, 0.89, 13.926], [-0.847, 7.328, 13.936], [-5.275, 2.748, 13.904], [-4.389, -0.02, 13.942], [-3.469, 6.384, 13.926], [-7.884, 1.844, 13.931], [-7.005, -0.912, 13.929], [-6.154, 5.538, 13.888], [-10.503, 0.916, 13.937], [-9.665, -1.808, 13.956], [-8.768, 4.612, 13.913], [-11.394, -0.917, 12.524], [-10.517, -3.669, 12.524], [-9.641, 2.752, 12.524], [-0.876, 2.752, 12.524], [0.0, 0.0, 12.524], [-12.27, 1.835, 12.524], [-3.506, 1.835, 12.524], [-2.629, -0.917, 12.524], [-1.753, 5.504, 12.524], [-6.135, 0.917, 12.524], [-5.259, -1.835, 12.524], [-4.382, 4.586, 12.524], [-8.764, 0.0, 12.524], [-7.888, -2.752, 12.524], [-7.012, 3.669, 12.524], [-9.641, -1.835, 11.079], [-8.764, 4.586, 11.079], [-7.888, 1.835, 11.079], [-12.27, -2.752, 11.079], [-11.394, 3.669, 11.079], [-10.517, 0.917, 11.079], [-1.753, 0.917, 11.079], [-0.876, 7.338, 11.079], [0.0, 4.586, 11.079], [-4.382, 0.0, 11.079], [-3.506, 6.421, 11.079], [-2.629, 3.669, 11.079], [-7.012, -0.917, 11.079], [-6.135, 5.504, 11.079], [-5.259, 2.752, 11.079], [-7.888, -2.752, 9.702], [-7.012, 3.669, 9.702], [-6.135, 0.917, 9.702], [-10.517, -3.669, 9.702], [-9.641, 2.752, 9.702], [-8.764, 0.0, 9.702], [0.0, 0.0, 9.702], [-12.27, 1.835, 9.702], [-11.394, -0.917, 9.702], [-2.629, -0.917, 9.702], [-1.753, 5.504, 9.702], [-0.876, 2.752, 9.702], [-5.259, -1.835, 9.702], [-4.382, 4.586, 9.702], [-3.506, 1.835, 9.702], [-6.135, 5.504, 8.164], [-5.259, 2.752, 8.164], [-4.382, 0.0, 8.164], [-8.764, 4.586, 8.164], [-7.888, 1.835, 8.164], [-7.012, -0.917, 8.164], [-11.394, 3.669, 8.164], [-10.517, 0.917, 8.164], [-9.641, -1.835, 8.164], [-0.876, 7.338, 8.164], [0.0, 4.586, 8.164], [-12.27, -2.752, 8.164], [-3.506, 6.421, 8.164], [-2.629, 3.669, 8.164], [-1.753, 0.917, 8.164], [-4.382, 4.586, 7.0], [-3.506, 1.835, 7.0], [-2.629, -0.917, 7.0], [-7.012, 3.669, 7.0], [-6.135, 0.917, 7.0], [-5.259, -1.835, 7.0], [-9.641, 2.752, 7.0], [-8.764, 0.0, 7.0], [-7.888, -2.752, 7.0], [-12.27, 1.835, 7.0], [-11.394, -0.917, 7.0], [-10.517, -3.669, 7.0], [-1.753, 5.504, 7.0], [-0.876, 2.752, 7.0], [0.0, 0.0, 7.0]]}, "structure_after_dft": {"cell_A": [[0.0, 9.173, 0.0], [-13.147, -4.587, 0.0], [0.0, 0.0, 26.463]], "symbols": ["P", "P", "P", "P", "P", "P", "P", "P", "P", "P", "P", "P", "P", "P", "P", "P", "P", "P", "P", "P", "P", "P", "P", "P", "P", "P", "P", "P", "P", "P", "P", "P", "Cr", "Cr", "Cr", "Cr", "Cr", "Cr", "Cr", "Cr", "Cr", "Cr", "Cr", "Cr", "Cr", "Cr", "Cr", "Cr", "Cr", "Cr", "Cr", "Cr", "Cr", "Cr", "Cr", "Cr", "Cr", "Cr", "Cr", "Cr", "Cr", "Cr", "Cr", "Cr", "Cr", "Cr", "Cr", "Cr", "Cr", "Cr", "Cr", "Cr", "Cr", "Cr", "Cr", "Cr", "Cr", "Cr", "Cr", "Cr", "Cr", "Cr", "Cr", "Cr", "Cr", "Cr", "Cr", "Cr", "Cr", "Cr", "Cr", "Cr", "Cr", "Cr", "Cr", "Cr", "Cr", "Cr", "Cr", "Cr", "Cr", "Cr", "Cr", "Cr", "Cr", "Cr", "Cr", "Cr", "Cr", "Cr", "Cr", "Cr", "Cr", "Cr", "Cr", "Cr", "Cr", "Cr", "Cr", "Cr", "Cr", "Cr", "Cr", "Cr", "Cr", "Cr", "Cr", "Cr", "Cr", "Cr", "Cr", "Cr", "Cr", "Cr", "Cr", "Cr", "Cr"], "positions_A": [[-9.994, 7.809, 19.002], [-8.522, 9.392, 19.272], [-8.603, 10.363, 17.211], [-10.46, 11.523, 17.285], [-10.276, 12.533, 19.283], [-8.658, 13.955, 18.721], [-8.824, 13.736, 16.453], [-9.722, 16.644, 16.563], [-6.769, 8.167, 18.755], [-5.248, 9.729, 19.163], [-4.976, 10.698, 17.184], [-6.839, 11.745, 17.184], [-6.895, 12.709, 19.214], [-5.324, 14.22, 18.75], [-5.898, 14.536, 16.523], [-6.803, 17.482, 16.48], [-3.548, 8.365, 19.188], [-1.897, 9.793, 18.865], [-1.876, 10.016, 16.484], [-2.835, 12.89, 16.423], [-3.52, 12.84, 18.643], [-1.868, 14.103, 19.444], [-2.014, 15.278, 17.527], [-3.687, 16.61, 17.18], [-0.486, 8.316, 19.52], [1.3, 9.498, 19.262], [1.192, 10.034, 17.126], [0.248, 11.983, 17.124], [-0.255, 12.537, 19.233], [1.498, 13.88, 19.338], [1.408, 14.346, 17.195], [-0.723, 16.529, 16.375], [-1.776, 5.462, 15.324], [-1.007, 2.683, 15.33], [0.012, 0.051, 15.346], [-4.407, 4.53, 15.084], [-3.588, 1.822, 15.331], [-2.634, -0.95, 15.297], [-7.02, 3.725, 15.29], [-6.09, 0.885, 15.256], [-5.161, -1.936, 15.375], [-9.646, 2.832, 15.237], [-8.707, -0.032, 15.333], [-7.826, -2.733, 15.495], [-12.176, 1.824, 15.344], [-11.484, -0.84, 15.451], [-10.521, -3.552, 15.373], [-0.029, 4.614, 13.932], [-12.295, -2.737, 13.93], [-11.365, 3.681, 13.905], [-2.629, 3.629, 13.858], [-1.772, 0.897, 13.905], [-0.851, 7.341, 13.906], [-5.276, 2.755, 13.875], [-4.396, -0.016, 13.894], [-3.463, 6.385, 13.898], [-7.883, 1.838, 13.914], [-7.003, -0.93, 13.911], [-6.152, 5.537, 13.882], [-10.5, 0.909, 13.908], [-9.653, -1.815, 13.946], [-8.763, 4.62, 13.898], [-11.394, -0.917, 12.504], [-10.517, -3.669, 12.504], [-9.641, 2.752, 12.504], [-0.876, 2.752, 12.504], [0.0, 0.0, 12.504], [-12.27, 1.835, 12.504], [-3.506, 1.835, 12.504], [-2.629, -0.917, 12.504], [-1.753, 5.504, 12.504], [-6.135, 0.917, 12.504], [-5.259, -1.835, 12.504], [-4.382, 4.586, 12.504], [-8.764, 0.0, 12.504], [-7.888, -2.752, 12.504], [-7.012, 3.669, 12.504], [-9.641, -1.835, 11.097], [-8.764, 4.586, 11.097], [-7.888, 1.835, 11.097], [-12.27, -2.752, 11.097], [-11.394, 3.669, 11.097], [-10.517, 0.917, 11.097], [-1.753, 0.917, 11.097], [-0.876, 7.338, 11.097], [0.0, 4.586, 11.097], [-4.382, 0.0, 11.097], [-3.506, 6.421, 11.097], [-2.629, 3.669, 11.097], [-7.012, -0.917, 11.097], [-6.135, 5.504, 11.097], [-5.259, 2.752, 11.097], [-7.888, -2.752, 9.715], [-7.012, 3.669, 9.715], [-6.135, 0.917, 9.715], [-10.517, -3.669, 9.715], [-9.641, 2.752, 9.715], [-8.764, 0.0, 9.715], [0.0, 0.0, 9.715], [-12.27, 1.835, 9.715], [-11.394, -0.917, 9.715], [-2.629, -0.917, 9.715], [-1.753, 5.504, 9.715], [-0.876, 2.752, 9.715], [-5.259, -1.835, 9.715], [-4.382, 4.586, 9.715], [-3.506, 1.835, 9.715], [-6.135, 5.504, 8.246], [-5.259, 2.752, 8.246], [-4.382, 0.0, 8.246], [-8.764, 4.586, 8.246], [-7.888, 1.835, 8.246], [-7.012, -0.917, 8.246], [-11.394, 3.669, 8.246], [-10.517, 0.917, 8.246], [-9.641, -1.835, 8.246], [-0.876, 7.338, 8.246], [0.0, 4.586, 8.246], [-12.27, -2.752, 8.246], [-3.506, 6.421, 8.246], [-2.629, 3.669, 8.246], [-1.753, 0.917, 8.246], [-4.382, 4.586, 7.014], [-3.506, 1.835, 7.014], [-2.629, -0.917, 7.014], [-7.012, 3.669, 7.014], [-6.135, 0.917, 7.014], [-5.259, -1.835, 7.014], [-9.641, 2.752, 7.014], [-8.764, 0.0, 7.014], [-7.888, -2.752, 7.014], [-12.27, 1.835, 7.014], [-11.394, -0.917, 7.014], [-10.517, -3.669, 7.014], [-1.753, 5.504, 7.014], [-0.876, 2.752, 7.014], [0.0, 0.0, 7.014]]}}], "notes_on_the_results": {"notes": ["in the first cell, the atoms of the sheet's lowest plane lie from 1.09 to 2.19 Å over the contact's top plane, and the barriers are means over places that differ by up to 0.36 eV", "in the second cell, the atoms of the sheet's lowest plane lie from 1.05 to 2.20 Å over the contact's top plane, and the barriers are means over places that differ by up to 0.38 eV", "a bond in the sheet has changed by over 10%, so the barriers only say where the free sheet's edges would lie"]}, "run_times": ["starting structure from the learned potential PET-MAD, 2 runs (122 to 137 atoms): 101 to 140 s each on 16 vCPUs (AMD EPYC).", "r²SCAN+rVV10 relaxation in our DFT code, 2 runs (122 to 137 atoms): 710 to 803 s each on 60 vCPUs (Intel Xeon).", "r²SCAN+rVV10 single point in our DFT code, 2 runs (122 to 137 atoms): 179 to 187 s each on 60 vCPUs (AMD EPYC, Intel Xeon).", "r²SCAN+rVV10 single points on the whole and its two parts in our DFT code, 2 runs (122 to 137 atoms): 488 to 630 s each on 60 vCPUs (Intel Xeon)."]}